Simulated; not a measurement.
{"formula": "PbCrO4", "space_group": "P2_1/c", "property": "infrared spectrum", "method": {"name": "r²SCAN, from the harmonic vibrations at Γ and the Born charges", "program": "dft", "known_error": "In our tests of r²SCAN on 200 measured infrared and Raman lines of 41 crystals, half of the frequencies were within 1.6% and nine in ten within 7%, soft ones worst, but no intensity was compared with a measurement."}, "notes": ["By symmetry, the optical modes are 18Ag + 18Bg, seen in Raman spectra alone; and 17Au + 16Bu, seen in infrared spectra alone.", "Only a few kinds of bond are examined in naming a mode's motion, so it may also stretch others.", "The lines are at their harmonic, transverse frequencies. Stability away from Γ wasn't calculated. Intensities are areas, averaged over directions and for a mole of the formula as it's written. A relative one has the largest as 100, and is null where symmetry forbids the line. Brackets give the direction of the field that is absorbed. Only the main shares of the kinetic energy are given.", "The values leave out spin–orbit coupling.", "The remaining notes are on the crystal's structure and ground state.", "The gap in r²SCAN is typically 20 to 30% too narrow, by our tests."], "caution": "Some of these results are doubtful; see the notes after them.", "values": {"infrared_active_lines": 33, "strongest_line_cm-1": 847, "its_intensity_km_per_mol": 1175, "total_intensity_km_per_mol": 4564, "highest_polar_longitudinal_frequency_cm-1": 986, "lines": [{"frequency_cm-1": 44, "symmetry": "Ag", "relative_intensity": null, "raman_active": true, "kinetic_energy": "Pb 96%"}, {"frequency_cm-1": 46, "symmetry": "Bg", "relative_intensity": null, "raman_active": true, "kinetic_energy": "Pb 88%"}, {"frequency_cm-1": 48, "symmetry": "Ag", "relative_intensity": null, "raman_active": true, "kinetic_energy": "Pb 96%"}, {"frequency_cm-1": 49, "symmetry": "Au (∥ b)", "relative_intensity": 0, "raman_active": false, "kinetic_energy": "Pb 95%"}, {"frequency_cm-1": 49, "symmetry": "Bg", "relative_intensity": null, "raman_active": true, "kinetic_energy": "Pb 96%"}, {"frequency_cm-1": 54, "symmetry": "Ag", "relative_intensity": null, "raman_active": true, "kinetic_energy": "Pb 83%"}, {"frequency_cm-1": 55, "symmetry": "Au (∥ b)", "relative_intensity": 0, "raman_active": false, "kinetic_energy": "Pb 90%"}, {"frequency_cm-1": 57, "symmetry": "Bu (⊥ b)", "relative_intensity": 2, "raman_active": false, "kinetic_energy": "Pb 79%"}, {"frequency_cm-1": 61, "symmetry": "Bg", "relative_intensity": null, "raman_active": true, "kinetic_energy": "Pb 75%, O 24%"}, {"frequency_cm-1": 74, "symmetry": "Au (∥ b)", "relative_intensity": 14, "raman_active": false, "kinetic_energy": "O 41%, Pb 34%, Cr 25%", "motion": "shifts CrO₄ groups"}, {"frequency_cm-1": 77, "symmetry": "Bu (⊥ b)", "relative_intensity": 13, "raman_active": false, "kinetic_energy": "Pb 47%, O 31%, Cr 22%"}, {"frequency_cm-1": 83, "symmetry": "Ag", "relative_intensity": null, "raman_active": true, "kinetic_energy": "O 53%, Cr 35%", "motion": "shifts CrO₄ groups"}, {"frequency_cm-1": 84, "symmetry": "Bg", "relative_intensity": null, "raman_active": true, "kinetic_energy": "O 59%, Pb 28%"}, {"frequency_cm-1": 88, "symmetry": "Bu (⊥ b)", "relative_intensity": 16, "raman_active": false, "kinetic_energy": "O 47%, Pb 31%, Cr 22%", "motion": "shifts CrO₄ groups"}, {"frequency_cm-1": 99, "symmetry": "Au (∥ b)", "relative_intensity": 0, "raman_active": false, "kinetic_energy": "O 64%, Cr 30%", "motion": "shifts CrO₄ groups"}, {"frequency_cm-1": 102, "symmetry": "Ag", "relative_intensity": null, "raman_active": true, "kinetic_energy": "O 59%, Cr 35%", "motion": "shifts CrO₄ groups"}, {"frequency_cm-1": 104, "symmetry": "Ag", "relative_intensity": null, "raman_active": true, "kinetic_energy": "O 74%, Cr 22%", "motion": "shifts CrO₄ groups"}, {"frequency_cm-1": 115, "symmetry": "Bg", "relative_intensity": null, "raman_active": true, "kinetic_energy": "O 65%, Cr 34%", "motion": "shifts CrO₄ groups"}, {"frequency_cm-1": 115, "symmetry": "Bu (⊥ b)", "relative_intensity": 11, "raman_active": false, "kinetic_energy": "O 58%, Cr 33%", "motion": "shifts CrO₄ groups"}, {"frequency_cm-1": 115, "symmetry": "Au (∥ b)", "relative_intensity": 2, "raman_active": false, "kinetic_energy": "O 60%, Cr 36%", "motion": "shifts CrO₄ groups"}, {"frequency_cm-1": 123, "symmetry": "Bg", "relative_intensity": null, "raman_active": true, "kinetic_energy": "O 84%", "motion": "turns CrO₄ groups"}, {"frequency_cm-1": 124, "symmetry": "Bu (⊥ b)", "relative_intensity": 0, "raman_active": false, "kinetic_energy": "O 91%", "motion": "turns CrO₄ groups"}, {"frequency_cm-1": 134, "symmetry": "Au (∥ b)", "relative_intensity": 0, "raman_active": false, "kinetic_energy": "O 91%", "motion": "turns CrO₄ groups"}, {"frequency_cm-1": 136, "symmetry": "Ag", "relative_intensity": null, "raman_active": true, "kinetic_energy": "O 87%", "motion": "turns CrO₄ groups"}, {"frequency_cm-1": 141, "symmetry": "Bg", "relative_intensity": null, "raman_active": true, "kinetic_energy": "O 60%, Cr 31%", "motion": "shifts CrO₄ groups"}, {"frequency_cm-1": 147, "symmetry": "Bg", "relative_intensity": null, "raman_active": true, "kinetic_energy": "O 70%, Cr 29%", "motion": "shifts CrO₄ groups"}, {"frequency_cm-1": 156, "symmetry": "Au (∥ b)", "relative_intensity": 2, "raman_active": false, "kinetic_energy": "O 91%", "motion": "turns CrO₄ groups"}, {"frequency_cm-1": 159, "symmetry": "Bu (⊥ b)", "relative_intensity": 2, "raman_active": false, "kinetic_energy": "O 90%", "motion": "turns CrO₄ groups"}, {"frequency_cm-1": 160, "symmetry": "Ag", "relative_intensity": null, "raman_active": true, "kinetic_energy": "O 78%, Cr 21%", "motion": "turns CrO₄ groups"}, {"frequency_cm-1": 170, "symmetry": "Au (∥ b)", "relative_intensity": 0, "raman_active": false, "kinetic_energy": "O 92%", "motion": "turns CrO₄ groups"}, {"frequency_cm-1": 179, "symmetry": "Bu (⊥ b)", "relative_intensity": 0, "raman_active": false, "kinetic_energy": "O 98%", "motion": "turns CrO₄ groups"}, {"frequency_cm-1": 186, "symmetry": "Bg", "relative_intensity": null, "raman_active": true, "kinetic_energy": "O 87%", "motion": "turns CrO₄ groups"}, {"frequency_cm-1": 188, "symmetry": "Ag", "relative_intensity": null, "raman_active": true, "kinetic_energy": "O 98%", "motion": "turns CrO₄ groups"}, {"frequency_cm-1": 331, "symmetry": "Bu (⊥ b)", "relative_intensity": 0, "raman_active": false, "kinetic_energy": "O 98%", "motion": "bends CrO₄ groups"}, {"frequency_cm-1": 337, "symmetry": "Au (∥ b)", "relative_intensity": 0, "raman_active": false, "kinetic_energy": "O 92%", "motion": "bends CrO₄ groups"}, {"frequency_cm-1": 339, "symmetry": "Bg", "relative_intensity": null, "raman_active": true, "kinetic_energy": "O 97%", "motion": "bends CrO₄ groups"}, {"frequency_cm-1": 351, "symmetry": "Ag", "relative_intensity": null, "raman_active": true, "kinetic_energy": "O 100%", "motion": "bends CrO₄ groups"}, {"frequency_cm-1": 355, "symmetry": "Au (∥ b)", "relative_intensity": 0, "raman_active": false, "kinetic_energy": "O 85%", "motion": "bends CrO₄ groups"}, {"frequency_cm-1": 363, "symmetry": "Bu (⊥ b)", "relative_intensity": 0, "raman_active": false, "kinetic_energy": "O 89%", "motion": "bends CrO₄ groups"}, {"frequency_cm-1": 365, "symmetry": "Ag", "relative_intensity": null, "raman_active": true, "kinetic_energy": "O 85%", "motion": "bends CrO₄ groups"}, {"frequency_cm-1": 366, "symmetry": "Bg", "relative_intensity": null, "raman_active": true, "kinetic_energy": "O 89%", "motion": "bends CrO₄ groups"}, {"frequency_cm-1": 370, "symmetry": "Au (∥ b)", "relative_intensity": 0, "raman_active": false, "kinetic_energy": "O 92%", "motion": "bends CrO₄ groups"}, {"frequency_cm-1": 370, "symmetry": "Ag", "relative_intensity": null, "raman_active": true, "kinetic_energy": "O 94%", "motion": "bends CrO₄ groups"}, {"frequency_cm-1": 379, "symmetry": "Au (∥ b)", "relative_intensity": 0, "raman_active": false, "kinetic_energy": "O 90%", "motion": "bends CrO₄ groups"}, {"frequency_cm-1": 388, "symmetry": "Bg", "relative_intensity": null, "raman_active": true, "kinetic_energy": "O 92%", "motion": "bends CrO₄ groups"}, {"frequency_cm-1": 390, "symmetry": "Ag", "relative_intensity": null, "raman_active": true, "kinetic_energy": "O 82%, Cr 18%", "motion": "bends CrO₄ groups"}, {"frequency_cm-1": 392, "symmetry": "Bu (⊥ b)", "relative_intensity": 1, "raman_active": false, "kinetic_energy": "O 85%, Cr 15%", "motion": "bends CrO₄ groups"}, {"frequency_cm-1": 394, "symmetry": "Bg", "relative_intensity": null, "raman_active": true, "kinetic_energy": "O 85%, Cr 15%", "motion": "bends CrO₄ groups"}, {"frequency_cm-1": 397, "symmetry": "Bu (⊥ b)", "relative_intensity": 2, "raman_active": false, "kinetic_energy": "O 91%", "motion": "bends CrO₄ groups"}, {"frequency_cm-1": 412, "symmetry": "Bu (⊥ b)", "relative_intensity": 0, "raman_active": false, "kinetic_energy": "O 76%, Cr 24%", "motion": "bends CrO₄ groups"}, {"frequency_cm-1": 414, "symmetry": "Bg", "relative_intensity": null, "raman_active": true, "kinetic_energy": "O 81%, Cr 19%", "motion": "bends CrO₄ groups"}, {"frequency_cm-1": 415, "symmetry": "Ag", "relative_intensity": null, "raman_active": true, "kinetic_energy": "O 79%, Cr 21%", "motion": "bends CrO₄ groups"}, {"frequency_cm-1": 437, "symmetry": "Au (∥ b)", "relative_intensity": 0, "raman_active": false, "kinetic_energy": "O 79%, Cr 21%", "motion": "bends CrO₄ groups"}, {"frequency_cm-1": 847, "symmetry": "Bu (⊥ b)", "relative_intensity": 100, "raman_active": false, "kinetic_energy": "O 66%, Cr 34%", "motion": "stretches Cr–O antisymmetrically"}, {"frequency_cm-1": 857, "symmetry": "Ag", "relative_intensity": null, "raman_active": true, "kinetic_energy": "O 68%, Cr 32%", "motion": "stretches Cr–O antisymmetrically"}, {"frequency_cm-1": 863, "symmetry": "Au (∥ b)", "relative_intensity": 94, "raman_active": false, "kinetic_energy": "O 65%, Cr 35%", "motion": "stretches Cr–O antisymmetrically"}, {"frequency_cm-1": 870, "symmetry": "Bu (⊥ b)", "relative_intensity": 19, "raman_active": false, "kinetic_energy": "O 66%, Cr 34%", "motion": "stretches Cr–O antisymmetrically"}, {"frequency_cm-1": 873, "symmetry": "Ag", "relative_intensity": null, "raman_active": true, "kinetic_energy": "O 65%, Cr 35%", "motion": "stretches Cr–O antisymmetrically"}, {"frequency_cm-1": 879, "symmetry": "Au (∥ b)", "relative_intensity": 13, "raman_active": false, "kinetic_energy": "O 73%, Cr 27%", "motion": "stretches Cr–O antisymmetrically"}, {"frequency_cm-1": 889, "symmetry": "Ag", "relative_intensity": null, "raman_active": true, "kinetic_energy": "O 73%, Cr 27%", "motion": "stretches Cr–O"}, {"frequency_cm-1": 889, "symmetry": "Bg", "relative_intensity": null, "raman_active": true, "kinetic_energy": "O 64%, Cr 36%", "motion": "stretches Cr–O antisymmetrically"}, {"frequency_cm-1": 890, "symmetry": "Bg", "relative_intensity": null, "raman_active": true, "kinetic_energy": "O 87%", "motion": "stretches Cr–O"}, {"frequency_cm-1": 898, "symmetry": "Bu (⊥ b)", "relative_intensity": 20, "raman_active": false, "kinetic_energy": "O 92%", "motion": "stretches Cr–O"}, {"frequency_cm-1": 902, "symmetry": "Au (∥ b)", "relative_intensity": 0, "raman_active": false, "kinetic_energy": "O 90%", "motion": "stretches Cr–O"}, {"frequency_cm-1": 910, "symmetry": "Bg", "relative_intensity": null, "raman_active": true, "kinetic_energy": "O 69%, Cr 30%", "motion": "stretches Cr–O antisymmetrically"}, {"frequency_cm-1": 911, "symmetry": "Ag", "relative_intensity": null, "raman_active": true, "kinetic_energy": "O 89%", "motion": "stretches Cr–O"}, {"frequency_cm-1": 922, "symmetry": "Bu (⊥ b)", "relative_intensity": 71, "raman_active": false, "kinetic_energy": "O 69%, Cr 31%", "motion": "stretches Cr–O antisymmetrically"}, {"frequency_cm-1": 923, "symmetry": "Bg", "relative_intensity": null, "raman_active": true, "kinetic_energy": "O 74%, Cr 26%", "motion": "stretches Cr–O antisymmetrically"}, {"frequency_cm-1": 925, "symmetry": "Au (∥ b)", "relative_intensity": 2, "raman_active": false, "kinetic_energy": "O 66%, Cr 34%", "motion": "stretches Cr–O antisymmetrically"}]}, "structure": {"cell": {"a": 6.804, "b": 7.437, "c": 8.741, "beta": 127.17}, "sites": [["Pb", "4e", 0.1803, 0.1406, 0.2825], ["Cr", "4e", 0.3206, 0.6649, 0.2013], ["O", "4e", 0.1436, 0.6556, 0.6268], ["O", "4e", 0.1937, 0.509, 0.2486], ["O", "4e", 0.3472, 0.5995, 0.0333], ["O", "4e", 0.3983, 0.2114, 0.1125]], "relaxed_in": "r²SCAN", "starting_structure": "a measured one from the Crystallography Open Database"}, "ground_state": {"method": "r²SCAN", "program": "dft", "energy_above_hull_meV_per_atom": 0, "magnetic_order": "none"}, "notes_on_the_results": {"notes": ["The second strongest line, at 863 cm⁻¹, is 94% as strong as the strongest, so a small error could make them change places.", "The Born charges, as means over directions and each element's atoms, are 3.81 for Pb, 3.33 for Cr and −1.79 for O. A line's dipole needn't follow from the mean Born charges, since their principal values run from −3.99 to −0.44 for O."]}, "run_times": {"this_property": ["r²SCAN DFPT Γ-point phonons, permittivity and Born charges with their ground state (24 atoms, 40 k-points, further k-points of its own for the field's response): 84 s on 16 vCPUs (Intel Xeon).", "r²SCAN DFPT Γ-point phonons with their ground state (24 atoms, 168 k-points): 4.6 min on 16 vCPUs (Intel Xeon).", "Together these used 96 vCPU-minutes."]}}